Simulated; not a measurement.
{"formula": "CaY2O4", "space_group": "Cmcm", "property": "point defect", "of": {"defect": "Mg on Y's site"}, "method": {"name": "r²SCAN supercell at one k-point, searched from several starting structures in PBEsol, corrected for its size, and set against HSE06's band edges", "program": "VASP 6.6.1, with our DFT code for the band edges and the permittivity, and pydefect 0.10.1 for the correction", "known_error": "Twenty-four acceptors' levels were 0.26 eV from measured ones on average, and mostly too deep, and localised holes were up to 0.8 eV too deep; formation energies were 0.5 eV off for Schottky and Frenkel pairs, nearly all in halides, and a like calculation of neutral oxygen vacancies was 0.8 eV off."}, "notes": ["Charges from +3 to −1 were calculated, in a supercell of 70 atoms whose images lie 9.9 Å apart. There, at one mean-value k-point, away from Γ, VASP relaxed 16 defect structures with PBEsol, and then, with r²SCAN, the best at each charge that the defect held. A relaxation stops, often at its first step in the second functional, once it is predicted to gain under 4 meV more in the first or 8 meV in the second, and that gain is counted. One that runs out of steps may have up to 50 meV left. The size correction (after Kumagai and Oba) uses a static permittivity of 17 to 45 by axis.", "The remaining notes are on the crystal's structure and ground state.", "The gap in r²SCAN is typically 20 to 30% too narrow, by our tests."], "caution": "Some of these results are doubtful; see the notes after them.", "values": {"host_band_gap_eV": 4.72, "stable_charges": null, "transition_levels": [{"charges": "+2/+1", "above_valence_band_eV": null, "below_conduction_band_eV": null}, {"charges": "+1/0", "above_valence_band_eV": null, "below_conduction_band_eV": null}, {"charges": "0/-1", "above_valence_band_eV": 1.16, "below_conduction_band_eV": 3.56, "kind": "hole localised at the defect"}], "formation_energy_with_fermi_level_at_valence_band_top_eV": {"+2": 0.74, "+1": null, "0": 1.55, "-1": 2.7}, "formation_energy_with_fermi_level_in_mid_gap_eV": 0.34, "growth_for_these_energies": {"favours_the_defect": "most", "chemical_potentials_from_elements_at_0_K_eV": {"Mg": -4.85, "Y": -8.03}, "in_equilibrium_with": ["the phases into which the crystal would decompose, in its place", "O₂ gas at 1000 K and 1 bar", "solid Y₂O₃ from the Materials Project", "solid MgO from the Materials Project"]}, "unpaired_electrons": {"+2": 1, "+1": 0, "0": 1, "-1": 0}, "capture_of_a_carrier": {"charge_before": 0, "captures": "electron", "zero_phonon_line_eV": 3.56, "relaxation_energy_eV": 1.27, "mean_phonon_energy_meV": 46, "huang_rhys_factor": 27.5, "classical_barrier_to_nonradiative_capture_eV": 1.04, "emission_peak_if_radiative_eV": 2.3, "emission_width_at_300_K_eV": 0.67}}, "structure": {"cell": {"a": 3.299, "b": 10.991, "c": 10.884}, "sites": [["Ca", "4c", 0, 0.1122, 0.25], ["Y", "8f", 0, 0.3677, 0.0745], ["O", "4a", 0, 0, 0], ["O", "4c", 0, 0.4673, 0.25], ["O", "8f", 0, 0.2673, 0.6133]], "relaxed_in": "r²SCAN", "starting_structure": "a calculated one from the Materials Project"}, "ground_state": {"method": "r²SCAN", "program": "our DFT code", "energy_above_hull_meV_per_atom": 74, "magnetic_order": "none"}, "notes_on_the_results": {"notes": ["Aligned by the mean electrostatic potential, HSE06's valence-band top lies 0.74 eV below r²SCAN's, and its conduction-band bottom 0.28 eV above r²SCAN's, whose gap is 3.70 eV with the supercell's settings. Unless it is said below, a deep level stays put while those edges move, so its depth changes by that edge's shift.", "The charges' crossing (+2/−1) lies 0.65 eV above the valence-band top. At the level (0/−1) the hole is localised on a single O (one with 2 Ca, 1 Mg and 1 Y neighbours). Its energy is taken from the orbital that it empties, in the distorted cell with that orbital filled, since r²SCAN would spread it out, and moves with the valence-band top from r²SCAN to HSE06.", "At a charge of −1, it has 6 O at 2.08 to 2.42 Å, where Y had 6 O at 2.20 to 2.34 Å. At a charge of +2, with one unpaired electron and 73% of the atoms' spin on two O, it has 5 O at 1.95 to 2.28 Å, where Y had 6 O at 2.20 to 2.34 Å (of which 1 O is now 2.52 Å away), and lies 0.6 Å off the site, and one O atom has moved 1.8 Å off its site, and two O have formed a bond of 1.45 Å. At a charge of 0 the defect has the localised hole. 81% of its orbital is on one O. The O's bond to Mg, of 2.08 Å, lengthens by 0.04 Å, its bond to Y, of 2.19 Å, lengthens by 0.21 Å, and its 2 bonds to Ca, of 2.31 Å, lengthen by 0.22 Å.", "These energies put the crystal 74 meV per atom above its competing phases of other formulas, so it is taken as level with them, which narrows the chemical potentials' range or fixes them.", "At a charge of 0 the defect can capture an electron from the conduction-band bottom, which frees 3.56 eV. The atoms then move, by 2.6 amu^½ Å in mass-weighted distance, and give 1.27 eV to phonons, so the emission peaks at 2.30 eV. Of that relaxation, 0.42 eV is the correction for the cell's size, mostly for the ions' polarisation beyond it. The motion and its forces are only those within the cell. By the forces that set off that motion, the phonons' mean energy is 46 meV, and so the Huang–Rhys factor is 27. That makes the band 0.57 eV wide at half its height in the cold, and 0.67 eV at 300 K. The two states' parabolas cross 1.0 eV up, which is the classical barrier to capture without light. Any error in HSE06's gap passes into these energies. Stiff modes rule the phonons' mean energy, so the Huang–Rhys factor is a lower bound. In our tests in GaN, this method's emission peaks were 0.15 to 0.9 eV too low.", "The closed shell at a charge of +1 came out unstable beside a stable open one, from whose structure it wasn't started. So a lower form or spin of it may have been missed, and its energy and levels aren't settled. By this method a hole also traps itself in the perfect crystal, by 0.55 eV, so no more than the rest of its depth binds it to the defect.", "These numbers aren't settled, and are only for information. The charges that came out stable are +2, 0 and −1. With the Fermi level at the valence-band top, the formation energy came out at 1.40 eV at a charge of +1. Counted from the valence-band top, the runs put the level (+2/0) at 0.40 eV.", "O₂ is taken as no richer than at 1000 K and 1 bar, and all else is at 0 K. With the Fermi level less than 2.02 eV below the conduction-band bottom its energy is below zero, so it would form until it had pushed the Fermi level back. No growth is in equilibrium with so unstable a crystal. Its own atoms' chemical potentials are on average 0.07 eV higher than those that are used, and one element's may be many times that, which would shift the formation energies, but not the levels.", "Its structure at a charge of +1 isn't described here, and may differ by bonds that are broken or made. Only the nearest neighbours are listed, so longer bonds may be left out. HSE06 often makes so wide a gap too narrow, by a few tenths of an eV or, in the widest, by over 2 eV, so levels may lie further from one edge or both than is given, and one just inside the true gap may be missed. The edges' error also passes into the formation energies of charged states, and of those with a shallow or localised carrier.", "The remaining notes are on the crystal's structure and ground state.", "Another structure of this formula, one from the Materials Project in space group Fd-3m, lies 17 meV per atom below the crystal."]}, "run_times": {"this_property": ["Our DFT code, r²SCAN single point (14 atoms, 81 k-points): 7 s on 4 vCPUs (AMD EPYC).", "Our DFT code, HSE06 single point (14 atoms, 24 k-points): 10 s on 16 vCPUs (AMD EPYC).", "Our DFT code, r²SCAN single point with band energies (14 atoms, 96 k-points, bands at 4 k-points): 7 s on 4 vCPUs (AMD EPYC).", "Our DFT code, r²SCAN DFPT Γ-point phonons, permittivity and Born charges with their ground state (14 atoms, 81 k-points, further k-points of its own for the field's response): 35 s on 16 vCPUs (AMD EPYC).", "pydefect, finite-size charge corrections, 26 runs: 2 to 4 s each on 4 vCPUs, summing to 67 s.", "Its runs, timed or not, include those on the perfect crystal, and any on an element, but not those behind its hull of competing phases."]}}